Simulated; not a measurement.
{"formula": "Ca4Al6O12(SO4)", "space_group": "I-43m", "property": "Bader charges", "method": {"name": "r²SCAN, with Bader's analysis of the density", "program": "our DFT code", "known_error": "In our tests on over 100 crystals, our DFT code's and VASP's mean charges of an element differed by 0.01 e in the median, and by about 0.3 e at most, in perchlorates, where our DFT code's match a calculation with all the electrons."}, "notes": ["Sites are numbered by element in the order of the structure's list, and are given only where an element's atoms differ by 0.05 e or more.", "A Bader charge is not an oxidation state: in a salt it's usually smaller, and in an alloy it also counts how the atoms share the space.", "Our own script averages the atoms' charges, and gives any maximum of the density on a bond between two like atoms of a non-metal or metalloid to those atoms.", "The remaining notes are on the crystal's structure and ground state.", "The gap in r²SCAN is typically 20 to 30% too narrow, by our tests."], "structure": {"cell": {"a": 9.083}, "sites": [["Ca", "8c", 0.1873, 0.1873, 0.1873], ["Al", "12d", 0.25, 0.5, 0], ["S", "2a", 0, 0, 0], ["O", "8c", 0.4058, 0.4058, 0.4058], ["O", "24g", 0.1463, 0.1463, 0.4289]], "relaxed_in": "r²SCAN", "starting_structure": "a calculated one from the Materials Project"}, "values": {"mean_charges_e": {"Ca": 1.64, "Al": 2.57, "S": 3.99, "O": -1.62}, "charges_of_unlike_sites_e": {"O1": -1.45, "O2": -1.68}, "mean_basin_volumes_Å3": {"Ca": 13.2, "Al": 3.5, "S": 3.3, "O": 18.6}}, "ground_state": {"method": "r²SCAN", "program": "our DFT code", "energy_above_hull_meV_per_atom": 37, "magnetic_order": "none"}, "notes_on_the_results": {"notes": ["The remaining notes are on the crystal's structure and ground state.", "Another structure of this formula, one from the Materials Project in space group Aem2, lies 28 meV per atom below the crystal."]}, "run_times": {"this_property": ["Our DFT code, r²SCAN single point with Bader charges (27 atoms, 5×5×5 k-mesh): 30 s on 4 vCPUs (AMD EPYC)."]}}